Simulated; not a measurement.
{"material": "amorphous SiO₂/largely crystalline HfO₂ with an oxide layer of 75% B and 25% Sm", "family": "dipole layers between amorphous silica and largely crystalline hafnia", "design": {"dopant": "Sm", "codopant": "B", "share": 75}, "added_cations_1e14_per_cm2": {"B": 5.44, "Sm": 1.81}, "method": "Learned potentials made this structure. NEP89 quenched the two films, and PET-MAD relaxed them, and then, with every mass set to 25 u, melted the middle of the stack at 5000 K, held it at 3200 K for 4.5 ps, cooled it to 1400 K in 9 ps and then to 100 K, and relaxed it. r²SCAN in our DFT code at 500 eV (PAW, Γ point, dipole correction) then relaxed it for up to 12 steps, towards 0.12 eV/Å. Atoms tagged 0 stayed where the potentials put them, and those tagged 2 moved as one body. The undoped stacks' and crystalline oxides' values were calculated beforehand in our DFT code, with the same PAW files. A threshold shift is the vacuum step of a blank, which is the same stack with a layer of HfO₂, less this stack's. The learned potential is poor for open 4f shells, so it melted Y in place of Sm, and only the DFT relaxation tells the two apart. There Sm is trivalent, with its 4f electrons held in the core, so their levels are left out of the gap.", "check_against_measurements": "This method missed its check: for six elements, differences between mean shifts were 0.32 V off, where 0.25 was allowed and predicting no change gives 0.44. That supports a large change's direction, and not its size. The other quantities are unchecked. No measured shift was compared for B. No measured shift was compared for Sm.", "limits": "There is no silicon channel, gate metal or fixed charge, and the layer was put at the interface by hand. The potentials have no explicit long-range electrostatics. PET-MAD's energies favour large dipoles more than r²SCAN's do, so it probably exaggerates differences between layers. The slab's free faces can set its gap. The melt's height is fixed by an assumed volume for each oxide, which the added thickness mostly repeats.", "note": "This is one small glass. Its step scatters from glass to glass by 0.6 to 1.2 V, depending on the layer, so only the mean of many is a prediction. A state's shares are as our DFT code divides it among the atoms, and another division would give other shares.", "caution": "Some of these results are doubtful; see the notes after them.", "zero_of_the_shifts": "The blank only adds HfO₂ to HfO₂, which should shift nothing, yet its vacuum step lies 0.26 ± 0.05 V from that of the stack with no layer, for an unknown cause. So the zero of these shifts is unsure by about that much, and those from the blank were mostly more negative than the measured ones. This layer's mean shift is negative from the blank and positive from the stack with no layer, so the calculation doesn't show which way it moves a threshold.", "threshold_shift_of_all_cells_V": {"mean": -0.208, "standard_error": 0.078, "cells": 127, "mean_from_the_stack_with_no_layer": 0.052}, "r2SCAN": {"vacuum_step_hafnia_less_silica_eV": -1.52, "slab_gap_eV": 4.276, "highest_filled_state_shares": {"Si": 0.0, "O": 0.96, "Hf": 0.04, "B": 0.0, "Sm": 0.0}, "lowest_empty_state_shares": {"Si": 0.0, "O": 0.39, "Hf": 0.54, "B": 0.02, "Sm": 0.05}, "threshold_shift_V": -0.502, "largest_force_left_eV_per_angstrom": 0.732, "dopants": {"B": {"effective_coordination_number": 3.08, "oxygen_bond_angstrom": 1.383, "share_of_its_oxygens_on_Si": 0.27, "share_of_its_oxygens_on_Hf": 0.6}, "Sm": {"effective_coordination_number": 5.66, "oxygen_bond_angstrom": 2.372, "share_of_its_oxygens_on_Si": 0.31, "share_of_its_oxygens_on_Hf": 0.92}}, "Si_O_Si_bridges": 42, "oxygens_on_one_Si": 12, "O_O_bonds": 0}, "structure_from_the_learned_potentials": {"cell_angstrom": [10.5, 10.5, 29.0], "elements": "Si O Si O Si O Si Si O O O Si O Si O O O Si O O O O Si O Si O O O O Si O O O O O O Si Si Si Si Si O O O O O Si O O O O O O O O O Si O O O Si Si O O O Si O Si O O Si Si O O Hf Hf O O Hf O Hf O O O O Hf Hf O Hf O Hf O O Hf O O O O O Hf O Hf O O O O Hf O O O O Hf O O Hf O O Hf Hf O O Hf O Hf Hf O Hf O O O Hf O O O Hf O O O O O O Hf Hf O O O B O O B O B O O Sm Sm B O B O B O O O", "tags": "01010000111111011111110110011001001011101000011110000010000101001101001012122112212112211222111221112121111122121111221112221212122122122212122211111111111111111111", "positions_angstrom": [[3.743, 9.258, 7.409], [7.066, 5.865, 11.084], [0.996, 9.025, 6.567], [2.025, 0.548, 12.615], [5.669, 6.847, 7.575], [3.729, 0.395, 7.622], [1.188, 6.043, 6.248], [9.689, 3.949, 6.016], [10.144, 2.791, 18.284], [3.592, 6.204, 11.276], [8.747, 2.721, 10.249], [8.713, 1.304, 9.454], [8.894, 9.295, 12.877], [10.032, 3.384, 10.972], [6.398, 7.084, 9.0], [7.235, 7.902, 14.497], [4.306, 9.475, 12.295], [7.714, 6.742, 9.908], [0.252, 4.458, 9.994], [8.938, 0.123, 10.534], [2.944, 2.158, 10.596], [0.493, 2.125, 11.28], [3.985, 4.706, 6.369], [9.442, 6.815, 13.237], [1.787, 1.173, 11.11], [5.349, 4.508, 5.443], [6.988, 3.467, 7.277], [6.715, 9.605, 11.5], [5.186, 7.175, 13.402], [10.188, 5.199, 8.682], [9.614, 4.097, 7.644], [9.405, 8.572, 15.415], [8.946, 6.193, 8.966], [3.477, 3.138, 6.608], [9.556, 4.226, 12.284], [4.702, 2.614, 8.689], [4.024, 8.361, 13.437], [8.81, 8.088, 13.972], [4.522, 2.432, 10.299], [4.295, 1.884, 7.305], [6.059, 1.701, 14.663], [2.595, 9.152, 6.26], [4.532, 5.652, 7.62], [8.241, 4.316, 5.311], [0.747, 9.041, 8.178], [5.898, 0.587, 13.516], [10.267, 5.411, 13.188], [8.47, 8.048, 10.518], [1.489, 7.726, 10.592], [8.18, 1.117, 6.273], [0.695, 7.567, 5.901], [9.844, 1.242, 8.282], [0.072, 10.287, 6.079], [0.232, 5.026, 5.43], [1.653, 10.363, 10.19], [2.716, 5.594, 5.844], [6.854, 4.629, 6.126], [5.634, 1.477, 6.492], [7.288, 1.22, 8.684], [5.238, 1.117, 10.942], [9.772, 1.103, 6.631], [5.519, 0.0, 12.047], [5.046, 8.304, 7.072], [3.22, 8.6, 8.802], [5.123, 3.726, 10.992], [8.289, 9.394, 11.352], [6.85, 6.189, 6.635], [1.752, 8.901, 9.477], [0.929, 5.877, 7.859], [10.278, 2.436, 5.832], [2.205, 6.839, 11.793], [7.044, 1.832, 7.188], [5.695, 6.506, 15.759], [3.16, 3.102, 21.676], [5.132, 0.998, 17.986], [1.911, 6.594, 23.263], [6.015, 4.849, 23.686], [4.068, 6.821, 17.861], [5.832, 7.951, 18.806], [0.765, 4.845, 23.689], [1.912, 3.097, 23.262], [9.806, 1.106, 19.972], [8.41, 3.096, 21.677], [3.349, 10.394, 17.743], [7.396, 2.52, 14.276], [9.823, 8.345, 22.158], [7.162, 3.097, 23.263], [4.178, 1.323, 19.892], [3.28, 3.197, 19.576], [0.767, 8.345, 23.683], [4.574, 8.349, 22.158], [5.689, 10.098, 21.873], [1.569, 8.256, 16.219], [5.289, 5.415, 11.966], [1.6, 4.968, 16.871], [0.767, 1.347, 23.686], [8.409, 6.6, 21.676], [9.563, 5.084, 20.002], [1.796, 2.523, 14.084], [3.404, 8.613, 16.715], [3.208, 4.85, 23.635], [5.49, 5.133, 17.197], [0.437, 6.593, 21.873], [7.098, 8.354, 20.234], [4.221, 8.28, 20.022], [1.731, 8.098, 18.874], [8.468, 9.949, 19.486], [4.087, 8.952, 14.926], [0.44, 3.097, 21.872], [3.158, 10.096, 21.675], [9.703, 8.31, 20.013], [9.824, 4.845, 22.16], [6.835, 0.417, 18.781], [4.271, 4.916, 20.006], [7.984, 4.299, 14.792], [7.903, 8.315, 17.963], [8.459, 1.35, 23.634], [1.91, 10.095, 23.26], [10.428, 8.276, 17.243], [1.523, 1.84, 19.413], [9.767, 10.034, 17.844], [9.824, 1.348, 22.159], [6.016, 1.347, 23.688], [7.16, 6.598, 23.262], [0.167, 4.687, 18.344], [3.209, 8.347, 23.633], [2.921, 6.616, 19.586], [3.208, 1.349, 23.628], [6.599, 6.062, 18.659], [8.456, 4.848, 23.631], [4.574, 4.848, 22.159], [1.82, 4.807, 19.464], [8.459, 8.348, 23.635], [8.408, 10.099, 21.677], [8.465, 6.754, 19.547], [5.688, 3.098, 21.874], [3.159, 6.598, 21.676], [6.017, 8.35, 23.685], [6.223, 0.97, 16.115], [0.435, 10.096, 21.873], [2.042, 0.637, 15.099], [4.576, 1.347, 22.157], [7.162, 10.097, 23.264], [5.688, 6.599, 21.871], [2.564, 7.789, 13.071], [4.672, 3.075, 18.005], [1.932, 1.148, 13.785], [9.743, 6.424, 17.817], [4.33, 4.528, 13.512], [0.131, 1.912, 19.196], [4.718, 2.597, 14.847], [4.233, 3.866, 14.619], [9.93, 4.8, 14.672], [6.822, 5.566, 13.841], [2.296, 10.199, 19.652], [7.38, 9.482, 16.258], [6.206, 6.771, 14.438], [1.181, 5.739, 12.48], [2.008, 2.002, 15.373], [7.131, 4.288, 16.53], [2.448, 4.108, 16.361], [2.212, 2.721, 16.48], [5.455, 9.189, 17.295], [3.675, 4.502, 15.798]]}, "structure_after_r2SCAN": {"cell_angstrom": [10.5, 10.5, 29.0], "elements": "Si O Si O Si O Si Si O O O Si O Si O O O Si O O O O Si O Si O O O O Si O O O O O O Si Si Si Si Si O O O O O Si O O O O O O O O O Si O O O Si Si O O O Si O Si O O Si Si O O Hf Hf O O Hf O Hf O O O O Hf Hf O Hf O Hf O O Hf O O O O O Hf O Hf O O O O Hf O O O O Hf O O Hf O O Hf Hf O O Hf O Hf Hf O Hf O O O Hf O O O Hf O O O O O O Hf Hf O O O B O O B O B O O Sm Sm B O B O B O O O", "tags": "01010000111111011111110110011001001011101000011110000010000101001101001012122112212112211222111221112121111122121111221112221212122122122212122211111111111111111111", "positions_angstrom": [[3.743, 9.258, 7.409], [7.146, 5.882, 11.082], [0.996, 9.025, 6.567], [2.049, 0.736, 12.699], [5.669, 6.847, 7.575], [3.729, 0.395, 7.622], [1.188, 6.043, 6.248], [9.689, 3.949, 6.016], [10.19, 3.148, 18.037], [3.678, 6.29, 11.164], [8.736, 2.772, 10.234], [8.714, 1.356, 9.433], [9.178, 9.304, 12.676], [10.045, 3.39, 10.947], [6.398, 7.084, 9.0], [7.381, 7.894, 13.973], [4.386, 9.458, 12.254], [7.725, 6.765, 9.886], [0.28, 4.459, 9.98], [8.998, 0.177, 10.478], [2.938, 2.224, 10.611], [0.472, 2.113, 11.245], [3.985, 4.706, 6.369], [9.665, 6.806, 13.203], [1.806, 1.215, 11.136], [5.349, 4.508, 5.443], [6.988, 3.467, 7.277], [6.852, 9.761, 11.655], [5.242, 7.145, 13.342], [10.188, 5.199, 8.682], [9.614, 4.097, 7.644], [9.393, 8.689, 15.238], [8.946, 6.193, 8.966], [3.477, 3.138, 6.608], [9.633, 4.245, 12.271], [4.702, 2.614, 8.689], [4.128, 8.363, 13.421], [8.994, 8.131, 13.766], [4.517, 2.445, 10.282], [4.295, 1.884, 7.305], [6.103, 1.863, 14.593], [2.595, 9.152, 6.26], [4.532, 5.652, 7.62], [8.241, 4.316, 5.311], [0.747, 9.041, 8.178], [5.752, 0.794, 13.445], [10.443, 5.386, 13.15], [8.406, 8.129, 10.428], [1.51, 7.76, 10.613], [8.18, 1.117, 6.273], [0.695, 7.567, 5.901], [9.844, 1.242, 8.282], [0.072, 10.287, 6.079], [0.232, 5.026, 5.43], [1.701, 10.376, 10.245], [2.716, 5.594, 5.844], [6.854, 4.629, 6.126], [5.634, 1.477, 6.492], [7.288, 1.22, 8.684], [5.207, 1.074, 10.828], [9.772, 1.103, 6.631], [5.529, 0.064, 12.012], [5.046, 8.304, 7.072], [3.22, 8.6, 8.802], [5.205, 3.711, 10.941], [8.362, 9.458, 11.286], [6.85, 6.189, 6.635], [1.763, 8.927, 9.486], [0.929, 5.877, 7.859], [10.278, 2.436, 5.832], [2.298, 6.871, 11.761], [7.044, 1.832, 7.188], [6.104, 6.825, 15.671], [3.306, 3.393, 21.446], [5.269, 1.205, 17.883], [2.058, 6.885, 23.032], [6.161, 5.14, 23.456], [4.315, 7.027, 17.688], [5.992, 8.196, 18.718], [0.911, 5.136, 23.459], [2.058, 3.387, 23.032], [10.014, 1.446, 19.752], [8.556, 3.387, 21.446], [3.386, 10.702, 17.57], [7.49, 2.574, 14.188], [9.97, 8.635, 21.928], [7.308, 3.388, 23.033], [4.258, 1.602, 19.707], [3.42, 3.465, 19.345], [0.914, 8.636, 23.452], [4.72, 8.639, 21.928], [5.835, 10.389, 21.643], [1.683, 8.83, 15.863], [5.319, 5.42, 11.877], [1.868, 5.724, 16.698], [0.913, 1.638, 23.455], [8.555, 6.89, 21.446], [9.807, 5.397, 19.741], [1.904, 2.941, 13.8], [3.405, 8.88, 16.692], [3.354, 5.141, 23.404], [5.713, 5.355, 17.115], [0.584, 6.884, 21.643], [7.306, 8.636, 20.054], [4.336, 8.529, 19.825], [1.935, 8.293, 18.466], [8.63, 10.254, 19.223], [4.357, 8.983, 14.894], [0.586, 3.388, 21.642], [3.304, 10.387, 21.444], [9.89, 8.603, 19.818], [9.971, 5.136, 21.929], [6.958, 0.766, 18.734], [4.439, 5.204, 19.764], [8.132, 4.34, 14.659], [8.014, 8.718, 17.729], [8.605, 1.641, 23.404], [2.057, 10.386, 23.029], [10.592, 8.598, 16.93], [1.646, 2.264, 19.078], [10.238, 10.298, 17.838], [9.971, 1.638, 21.928], [6.162, 1.638, 23.458], [7.306, 6.888, 23.031], [0.345, 5.018, 18.047], [3.355, 8.638, 23.403], [3.106, 6.821, 19.35], [3.354, 1.639, 23.397], [6.834, 6.321, 18.503], [8.602, 5.139, 23.401], [4.72, 5.139, 21.929], [1.987, 5.069, 19.181], [8.606, 8.638, 23.404], [8.554, 10.389, 21.447], [8.689, 7.056, 19.317], [5.834, 3.388, 21.644], [3.305, 6.888, 21.446], [6.163, 8.64, 23.455], [6.257, 1.028, 15.967], [0.582, 10.387, 21.642], [1.708, 1.258, 15.11], [4.722, 1.638, 21.927], [7.308, 10.388, 23.033], [5.834, 6.89, 21.641], [2.664, 7.778, 13.082], [4.845, 3.355, 17.827], [1.878, 1.53, 13.742], [9.895, 6.737, 17.577], [4.327, 4.564, 13.368], [0.24, 2.295, 18.927], [4.878, 2.88, 14.896], [4.346, 4.083, 14.555], [10.112, 4.792, 14.64], [6.863, 5.527, 13.749], [2.139, 10.52, 19.432], [6.987, 9.306, 15.771], [6.383, 6.811, 14.24], [1.341, 5.704, 12.425], [1.841, 2.641, 15.158], [7.321, 4.461, 16.399], [2.561, 4.765, 16.139], [2.01, 3.486, 16.18], [5.435, 9.458, 17.316], [3.873, 4.862, 15.669]]}, "notes_on_the_results": {"known_limit": "Where our DFT code holds a lanthanide's 4f shell in the core, it uses pslibrary's PAW files with an added f projector. That projector was set by agreement with VASP, so a repeat in VASP isn't wholly independent. "}, "run_times": ["melt and quench of 2 cells with the learned potential PET-MAD, 64 runs (164 atoms): 2,184 to 7,458 s each on 4 vCPUs (AMD EPYC, Intel Xeon).", "r²SCAN relaxation in our DFT code, 128 runs (164 atoms): 127 to 865 s each on 16 vCPUs (AMD EPYC, Intel Xeon).", "HSE06 single point in our DFT code, 4 runs (164 atoms): 640 to 742 s each on 16 vCPUs (AMD EPYC, Intel Xeon)."]}